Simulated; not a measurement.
{"material": "amorphous Al₅₅Hf₁₈La₁₆Ti₁₁ oxide", "nominal_atomic_percent": {"Al": 20.79, "Hf": 6.81, "La": 6.05, "O": 62.19, "Ti": 4.16}, "how_its_cells_were_made": "The learned potential PET-MAD-S 1.6 cooled 6 melts of about 100 atoms (starting temperature 3100 to 3400 K) at 67 to 75 K/ps, with its pressure corrected to DFT's, to 45% of their starting temperature, and then to 300 K in a few ps. VASP, in r²SCAN+rVV10 without spin, then relaxed each glass's atoms and volume at 0 K. Springs kept the hot anions from pairing. So fast a quench leaves more disorder than a real glass has, and the composition may really crystallise or unmix.", "cell": "Number 3 of 6. One cell's values scatter about the glass's.", "atoms_in_the_cell": {"Al": 20, "Hf": 7, "La": 6, "O": 61, "Ti": 4}, "structure": {"method": "A learned potential's quench, last relaxed in r²SCAN+rVV10 by our DFT code.", "cubic_cell_side_angstrom": 10.491, "positions_angstrom": {"Al": [[6.29, 2.25, 2.59], [0.09, 10.08, 9.13], [1.59, 7.47, 10.41], [6.1, 1.92, 10.21], [6.58, 9.52, 8.48], [0.09, 3.59, 3.42], [1.18, 7.73, 7.29], [1.84, 8.49, 4.39], [5.03, 4.7, 4.1], [5.38, 4.37, 1.05], [8.68, 0.94, 3.8], [0.05, 6.63, 2.7], [8.34, 8.37, 2.73], [9.0, 9.52, 6.55], [6.75, 7.14, 0.32], [8.27, 1.43, 7.78], [4.82, 3.81, 8.71], [3.63, 9.75, 6.67], [6.21, 8.42, 5.65], [7.85, 5.13, 3.46]], "Hf": [[9.65, 4.18, 6.35], [3.31, 2.08, 2.68], [2.49, 2.02, 8.5], [0.58, 10.13, 1.92], [8.0, 10.36, 0.49], [3.75, 6.92, 1.86], [6.16, 5.26, 6.64]], "La": [[3.73, 10.05, 0.02], [5.38, 1.78, 5.74], [2.42, 5.35, 5.56], [8.91, 6.95, 8.47], [8.65, 3.8, 0.17], [0.92, 1.18, 5.52]], "O": [[9.07, 4.23, 4.3], [5.98, 3.37, 7.4], [4.53, 9.24, 8.1], [10.1, 8.2, 6.68], [7.17, 1.72, 4.04], [4.84, 8.65, 1.63], [8.76, 2.51, 6.52], [0.82, 3.73, 5.06], [3.41, 8.31, 3.58], [5.17, 5.58, 8.46], [8.71, 10.2, 2.52], [0.98, 5.85, 9.94], [4.97, 2.51, 1.27], [6.53, 5.4, 4.57], [9.17, 10.47, 5.15], [2.81, 7.01, 7.53], [10.35, 4.85, 2.07], [6.1, 0.07, 10.04], [3.83, 5.72, 3.45], [3.55, 4.76, 0.92], [7.47, 8.63, 6.86], [10.14, 1.86, 3.29], [1.83, 3.49, 2.6], [1.8, 8.95, 0.87], [3.41, 7.43, 10.11], [10.01, 0.2, 0.22], [8.67, 6.65, 3.16], [5.32, 7.12, 6.44], [9.75, 0.28, 7.69], [0.95, 2.88, 7.47], [7.46, 8.48, 1.2], [7.32, 1.68, 1.24], [9.66, 4.35, 8.6], [2.12, 8.96, 6.13], [0.7, 8.31, 9.0], [6.18, 7.85, 9.27], [8.06, 6.03, 10.4], [3.02, 4.08, 8.31], [2.94, 1.57, 4.48], [7.91, 1.88, 9.42], [0.62, 5.82, 7.15], [5.01, 0.56, 2.87], [6.72, 8.58, 3.92], [1.29, 3.34, 10.21], [6.83, 0.49, 7.36], [10.13, 8.24, 2.08], [3.2, 0.95, 6.95], [5.0, 3.06, 3.62], [6.93, 4.13, 2.22], [6.12, 3.79, 10.04], [2.31, 0.81, 1.57], [4.92, 9.68, 5.43], [4.47, 4.39, 5.72], [1.72, 0.33, 9.15], [1.71, 6.53, 1.63], [5.58, 6.17, 1.21], [1.09, 9.92, 3.83], [8.34, 9.33, 9.22], [1.04, 6.92, 4.22], [8.13, 5.51, 6.76], [4.4, 2.05, 9.26]], "Ti": [[1.72, 4.59, 1.05], [1.04, 4.52, 8.65], [5.01, 9.35, 3.32], [4.39, 7.25, 8.44]]}}, "density": {"method": "The volume that VASP's r²SCAN+rVV10 gave after the learned potential's quench.", "known_error": "It was 4% from the measured density (root mean square) in 45 oxide glasses and dense films.", "g_per_cm3": 5.45}, "thermal_conductivity": {"method": "Calculated by the harmonic theory of Allen and Feldman, in r²SCAN+rVV10 without spin, by our plane-wave PAW DFT code. That relaxed the cell's atoms again at its volume, to 0.003 eV/Å, and found its force constants by perturbation theory, at 500 eV and Γ. They were interpolated to 4×4×4 wavevectors, with the long-ranged forces of the Born charges. A mode's diffusivity sums its couplings to the others by the heat flux, and we gave that sum's delta function a Gaussian's standard deviation of 1.3 meV, which is four spacings of the lower half of the modes. The modes have Bose–Einstein statistics, and the structure is frozen at every temperature. Anharmonicity, the long free paths of sound waves, any electrons' heat and a film's interfaces are left out.", "known_error": "It usually reads low, and it failed its check on films. For about 55 bulk oxide glasses at room temperature, it gave a median 0.8 of the measured value, and 0.65 to 1.1 for eight in ten. About a quarter of those were measured as diffusivities, which we multiplied by our own heat capacities. For 19 oxide and nitride films the median was 0.8 too, but that range was 0.5 to 1.6, and it predicted the changes between one laboratory's films no better than assuming none. In–Zn and In–Ga–Zn oxides read 0.45 to 0.75, and no oxide of Hf or Zr could be checked. Other temperatures are nearly unchecked, and the cold values can be much lower still, as Si₃N₄'s was at 100 K.", "at_300_k_w_per_m_k": 0.962, "along_x_y_and_z_at_300_k_w_per_m_k": [0.996, 0.964, 0.925], "by_temperature_w_per_m_k": {"100 K": 0.395, "150 K": 0.599, "200 K": 0.758, "250 K": 0.876, "300 K": 0.962, "400 K": 1.07, "500 K": 1.13, "600 K": 1.17}}, "dielectric_response": {"method": "Perturbation theory in r²SCAN+rVV10 by our DFT code, on a shifted 2×2×2 mesh, with the ions' part from the harmonic modes at Γ. One soft mode can dominate that part in a cell.", "known_error": "These weren't themselves checked against measurements. In 356 oxide cells both constants were a median 2% above those of a method in VASP, whose static constant erred by about 25% against measured oxides. That one was 1.6 to 1.8 times too high for five of nine films with much La or Zr, and only 0.4 to 0.6 of the four highest measured constants, those of Nb₂O₅, SrTa₂O₆, LaLuO₃ and a bismuth borate.", "electronic_dielectric_constant": 3.74, "static_dielectric_constant": 15.9, "mean_born_charges_e": {"Al": 2.95, "Hf": 4.65, "La": 4.18, "O": -2.2, "Ti": 4.37}}, "run_times": ["r²SCAN+rVV10 relaxation, perturbation theory with a field and Allen–Feldman sums in our DFT code (98 atoms): 533 s on 16 vCPUs (AMD EPYC)."]}